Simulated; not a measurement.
{"fragment": "Si3H8", "formula": "Si3H8", "covered_by": "dmbd*, 2 in the cell, or 1.2 a nm²", "abbreviations": {"dmbd": "2,3-dimethylbutadiene, C6H10"}, "face": "CsCl-type RuSi(110)", "about": "Part of a network of reactions for the thermal atomic layer deposition of RuSi on itself. The slab was cut from the crystal at rev-vdW-DF2's lattice (a = 2.931 Å), and is 6.3 Å thick, with its lowest 50% of atoms held and Ru and Si outermost. In rev-vdW-DF2 it had the lowest surface energy of 8 endings of 5 low-index faces that aren't polar, each in its smallest cell, at chemical potentials midway between those of the film's equilibria with its two neighbouring solids. In rev-vdW-DF2's tests of this slab with Cl, CO and an adatom, a finer k-mesh than the energies' moved an energy of adsorption by up to 0.03 eV (1.5%), a wider cell (where the site was the same) by 0.02 eV (1.1%), and more held layers by 0.04 eV (2.2%), where the percentages are of those energies' mean size. The film is taken to be this form of the crystal, though it may grow in another, or be amorphous.", "method": "Plane-wave PAW DFT in our DFT code. rev-vdW-DF2 made the structures and vibrations, from starts that learned potentials proposed, and r²SCAN+rVV10, optB88-vdW and RPBE are single points on those structures. optB88-vdW is close kin to rev-vdW-DF2, so their agreement shows little. RPBE has no dispersion, so it binds large fragments too weakly, to the slab and to each other. A star marks what is adsorbed. Energies are electronic, with no zero-point energy unless they say so. PET-MAD ran with D3 dispersion. The slab is Ru56Si56, with its lowest 56 atoms held, in a cell of 1.70 nm² by 22.5 Å, with a dipole correction. Its k-mesh is 2×2 shifted for structures and 3×3 for energies, which are extrapolated from a Gaussian smearing of 0.2 eV. Each energy had a search for lower electronic states. rev-vdW-DF2's also tested for a magnet, and the other methods have spin only where it found one. In a bond or a structure the slab's atoms are marked (s) and the layer's (l), and z is from the slab's highest atom under the layer alone. Atoms count as bonded within 1.22 times the sum of their covalent radii plus 0.1 Å, and hollows of different stacking aren't told apart. Wavenumbers are with the slab held still, so by the reduced mass the stretch of a bond to one of its atoms is too low, by up to about half where that atom is much the lighter. The layer is held still too, so the stretch of a heavy atom's bond to one of its light atoms can be several times too low. The layer's copies are spectators, and whatever the equation names is added to them. Every structure has that same count, which stay whole on the slab but are arranged anew, and its energy is taken against the layer alone, as its own search arranged it, which needn't be the lowest way. What is added can squeeze the spectators into the rest of a small cell, which can cost more than on a wide face at this coverage. Only a metal atom that is added, bare or in a complex, may bond to spectators, and not if one of its ligands is their like. Any other bond to one counts as another species, and so as another step. Whether such a layer would form, or last at a process's temperature, isn't tested here.", "the_layer_alone_in_rev-vdW-DF2": {"copies_by_their_bonds": {"C to 1 Ru (×4)": 2}}, "known_errors": ["Against 9 binding energies of H, O and small molecules on Ru, Rh and Ir, derived from measurements, the mean absolute error was 0.33 eV (29% of the mean size) in rev-vdW-DF2, 0.49 (43%) in r²SCAN+rVV10, 0.33 (29%) in optB88-vdW and 0.29 (25%) in RPBE. In rev-vdW-DF2, all of them were too strong. RPBE's error is mostly that of NH₃ and two alkanes, which it binds too weakly or not at all. In rev-vdW-DF2, 7 differences between them of over 0.2 eV (0.61 on average) were 25% off, and 100% had the right sign. So rev-vdW-DF2 missed our pass mark (0.2 eV and 25%, with differences under 50% off and 85% right in sign). Trends between faces are barely tested. No measured case had a halogen, a precursor or a large ligand, or was on Mo or a compound.", "That check is of clean faces. Among spectators only two values were checked, water's binding among O on Ru and CO's barrier to burning among O on Rh (with 0.44 of a layer, against the measured 0.5), and the mean absolute error was 0.18 eV (20% of the mean size) in rev-vdW-DF2, 0.33 (37%) in r²SCAN+rVV10, 0.18 (21%) in optB88-vdW and 0.27 (30%) in RPBE. These are too few for a pass.", "A lower arrangement may exist. A fragment that is no step's reactant has seldom had such a start.", "Of 161 random states and tops on covered faces, a search twice as long from another seed found one lower by over 0.1 eV for 29 (18%), by 1.12 eV at most, and only a higher one for 25. It found one for 1 of the 2 that had none.", "In 14 random cases with no spin in the narrower cells, VASP's r²SCAN+rVV10 gave the saddles' heights over their two ends within 0.008 eV of this program's on average (1.0% of their mean size), and 0.04 eV at worst."], "search": "The learned potential PET-MAD relaxed 56 starts, and then 64 changes to the lowest. The starts brought the free molecule down onto the layer or into a hole in it, or took its poses from the clean face, so a lower form may lie behind a barrier. Some were set aside, as it broke up (21 starts). Another learned potential relaxed the lowest again. DFT relaxed 2 of the proposed structures.", "reaction": "Si3H8(g) → Si3H8*", "its_energy_eV": {"covered": {"rev-vdW-DF2": -3.7, "r²SCAN+rVV10": -4.05, "optB88-vdW": -3.29, "RPBE": -2.04, "range": "2.01 eV, 61% of their mean size (0.76 eV without RPBE)", "signs": "agree"}}, "entrance": "PET-MAD pressed the molecule through the layer onto the slab and lifted it off in several ways, and DFT relaxed only the highest point of the lowest one or two, with the height of its centre held and springs that keep its bonds from stretching far, which can raise it. A point whose layer then moved by over 0.8 Å is passed over, so the easiest way in may be lower. It lay 5.2 Å from the slab, and at -0.17 eV against the free molecule in rev-vdW-DF2. So no clear barrier over the gas was seen, but the potential may hide one further in.", "in_rev-vdW-DF2": {"bonded": "Si to 2 Ru and 1 Si (×2); H to 1 Ru (×2); Si to 2 Ru", "bonded_on_the_clean_face": "Si to 2 Ru (×3); H to 1 Ru (×2)", "bonds_to_the_slab_Å": {"Si1–Ru(s)": [2.42, 2.5], "Si1–Si(s)": [2.9], "H4–Ru(s)": [1.71], "Si5–Ru(s)": [2.42, 2.43], "Si8–Ru(s)": [2.41, 2.54], "Si8–Si(s)": [2.86], "H9–Ru(s)": [1.73]}, "own_bonds_Å": {"Si1–H2": 1.5, "Si1–H3": 1.5, "Si1–H4": 1.75, "Si1–Si5": 2.86, "Si5–H6": 1.51, "Si5–H7": 1.5, "Si5–Si8": 2.85, "Si8–H9": 1.71, "Si8–H10": 1.5, "Si8–H11": 1.5}, "bader_charge_e": 0.43, "bader_charges_e": {"Si1": 1.82, "Si5": 1.56, "Si8": 1.82}, "work_function_eV": {"the_layer_alone": 4.12, "with_it": 4.15}, "wavenumbers_cm-1": "101 122 143 182 214 273 304 307 327 357 360 519 521 528 570 632 647 654 661 671 940 950 964 1009 1157 1576 1624 2063 2065 2086 2088 2092 2101", "to_the_nearest_spectators_Å": ["H9–H(l) 2.23", "Si8–H(l) 3.02"], "structure_Å": "Si1 0.00 0.00 1.94; H2 0.66 -0.92 2.92; H3 -0.79 0.96 2.78; H4 -1.33 -1.09 1.63; Si5 2.38 1.59 1.93; H6 1.72 2.59 2.83; H7 3.03 0.62 2.88; Si8 4.59 3.39 1.94; H9 6.12 4.10 1.63; H10 5.20 2.54 3.02; H11 3.93 4.50 2.69; Si(s) -1.21 1.66 -0.11; Ru(s) 1.20 0.76 -0.02; Ru(s) -1.14 -0.96 -0.07; Ru(s) 3.61 2.37 -0.02; Si(s) 3.56 5.03 -0.16; Ru(s) 5.96 4.09 -0.09; H(l) 7.15 5.88 2.52; H(l) 5.47 0.53 2.31"}, "notes": ["Some of the clean face's values are from a cell of another width."], "doubts": ["Some of these results are doubtful; see the notes after them."], "notes_on_the_results": {"doubts": ["On PET-MAD 21 of 56 starts of Si3H8* broke up, so it may split where it reaches the slab, as most of those starts put it in a ready hole in the layer. Its state is only the lowest that stayed whole.", "On PET-MAD 82 of 112 starts of Si3H8* on the clean face broke up, so it may split as it lands. Its state is only the lowest that stayed whole."]}, "run_times": ["a search for a fragment's layers with the learned potential PET-MAD (256 atoms): 8,240 s on 16 vCPUs (AMD EPYC).", "anneals by molecular dynamics, and relaxations with a learned potential, and not DFT (144 atoms): 32 s on one shared H100.", "relaxations with a learned potential, and not DFT, 2 runs (144 to 155 atoms): 1 to 2 s each on one shared H100.", "rev-vdW-DF2 relaxation of a slab in our DFT code, 6 runs (144 to 155 atoms): 109 to 450 s each on 16 vCPUs (AMD EPYC).", "rev-vdW-DF2 single point on a slab in our DFT code, with a search for lower electronic states, 7 runs (144 to 155 atoms): 48 to 914 s each on 16 vCPUs (AMD EPYC, Intel Xeon).", "a search for a fragment's poses with the learned potential PET-MAD (123 atoms): 1,938 s on 16 vCPUs (AMD EPYC).", "a search for a fragment's poses among spectators with the learned potential PET-MAD, 2 runs (155 atoms): 961 to 1,963 s each on 16 vCPUs (AMD EPYC).", "r²SCAN+rVV10 single point on a slab in our DFT code, with a search for lower electronic states, 4 runs (144 to 155 atoms): 311 to 424 s each on 16 vCPUs (AMD EPYC).", "optB88-vdW single point on a slab in our DFT code, with a search for lower electronic states, 4 runs (144 to 155 atoms): 73 to 194 s each on 16 vCPUs (AMD EPYC).", "RPBE single point on a slab in our DFT code, with a search for lower electronic states, 4 runs (144 to 155 atoms): 70 to 213 s each on 16 vCPUs (AMD EPYC).", "rev-vdW-DF2 force constants of an adsorbate by finite differences in our DFT code, 2 runs (155 atoms): 943 to 1,071 s each on 16 vCPUs (AMD EPYC).", "rev-vdW-DF2 relaxation with a molecule's height held in our DFT code, with the learned potential PET-MAD choosing the steps, 2 runs (155 atoms): 207 to 230 s each on 16 vCPUs (AMD EPYC)."]}